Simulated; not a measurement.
{"formula": "CrSbO2F6", "space_group": "P-1", "property": "relaxed structure and formation energy", "method": {"name": "r²SCAN+U+rVV10 (U = 1 eV on Cr)", "program": "dft", "known_error": "On oxides and halides with a U in our tests, it missed measured formation enthalpies by 0.03 eV per atom and volumes by 2% on average; but in 131 F-rich crystals, r²SCAN+rVV10, mostly without a U, made every volume smaller than the measured one, by 6% on average. Its competing phases and elements may have used any of our builds. Put on one zero, their energies agreed within 0.13 meV per atom in nine of ten, but about one magnetic run in fifty ended in another state."}, "notes": ["The values with spin–orbit coupling rest on a further run, with no atom moved and the spins started along c. All the others leave it out.", "The hull is built from a list of measured and predicted phases of these elements, in the same method. Most of those were relaxed by a learned potential and then loosely by DFT, which in a few left the potential's cell as it was.", "The energies of the metals with a U, and of O₂, F₂ and Cl₂, each have a shift that is fitted to measured formation enthalpies.", "In our tests on fluorides of Cr and Co, the method favoured the metal's higher valence by about 0.2 eV per metal atom, which bears on the energy above the hull.", "A label such as O1 counts that element's sites, in the structure's order.", "Our list of phases has no other structure of this formula, so none was compared.", "Its gap is called direct or indirect in the zone of the magnetic cell, which is twice as large as the crystal's primitive cell and folds its bands.", "In our tests on five chlorides and bromides, the gap in r²SCAN with a U was up to 1.5 eV too narrow. We have tested no fluoride, whose gap may be several eV too narrow.", "r²SCAN+U+rVV10 can choose the wrong magnetic order, or give one to a crystal that really has none."], "caution": "Some of these results are doubtful; see the notes after them.", "values": {"formation_energy_eV_per_atom": -2.17, "energy_above_hull_meV_per_atom": 134, "band_gap_eV": 1.06, "gap_is_direct": false, "least_direct_gap_eV": 1.08, "density_g_per_cm3": 4.22, "volume_Å3_per_atom": 12.57, "magnetic_order": "antiferromagnetic", "kind_of_order_is_decided_in_this_method": true, "net_moment_μB_per_formula_unit": 0.0, "formation_energy_with_spin_orbit_eV_per_atom": -2.165, "band_gap_with_spin_orbit_eV": 1.06, "dimensions_of_bonding": 2, "is_polar": false, "nearest_neighbours_Å": {"Cr–O": 1.68, "Cr–F": 1.7, "Sb–F": 1.86}, "neighbours": {"Cr": "2 O at 1.68 and 1.69 Å and 4 F (2 at 1.70 to 1.71 and 2 at 2.29 to 2.30 Å)", "Sb": "4 F at 1.86 to 1.92 Å and 2 O at 2.00 Å [SbF₄O₂ octahedron, angles 86 to 93°]", "O1 and O2": "1 Cr at 1.68 to 1.69 Å and 1 Sb at 2.00 Å (Cr–O–Sb 130 to 135°)", "F1 and F4": "1 Cr at 1.70 to 1.71 Å", "F2 and F3": "1 Sb at 1.91 to 1.92 Å and 1 Cr at 2.29 to 2.30 Å (Sb–F–Cr 131 to 142°)", "F5 and F6": "1 Sb at 1.86 to 1.87 Å"}, "shortest_distances_of_other_pairs_Å": {"Cr–Sb": 3.34}, "lowest_mixture_of_other_formulas": [{"formula": "CrF3", "space_group": "R-3c", "share_of_atoms": 0.4, "formation_energy_eV_per_atom": -3.045, "structure_is_from": "the Materials Project"}, {"formula": "SbF5", "space_group": "I4/m", "share_of_atoms": 0.3, "formation_energy_eV_per_atom": -2.413, "structure_is_by_analogy": true}, {"formula": "SbO2F", "space_group": "P2_1/c", "share_of_atoms": 0.2, "formation_energy_eV_per_atom": -1.81, "structure_is_from": "our own calculations"}, {"formula": "O2", "share_of_atoms": 0.1}], "energy_above_that_mixture_meV_per_atom": 134}, "structure": {"cell": {"a": 5.655, "b": 6.655, "c": 7.168, "alpha": 87.35, "beta": 68.89, "gamma": 89.78}, "sites": [["Cr", "2i", 0.1749, 0.2182, 0.2169], ["Sb", "2i", 0.3908, 0.7561, 0.2576], ["O", "2i", 0.1538, 0.9646, 0.2217], ["O", "2i", 0.4576, 0.2745, 0.0381], ["F", "2i", 0.0178, 0.7084, 0.908], ["F", "2i", 0.1441, 0.559, 0.2579], ["F", "2i", 0.2218, 0.7774, 0.5394], ["F", "2i", 0.231, 0.2424, 0.4334], ["F", "2i", 0.3716, 0.0434, 0.755], ["F", "2i", 0.3998, 0.4466, 0.7076]], "relaxed_in": "r²SCAN+U+rVV10 (U = 1 eV on Cr)", "before_relaxation": {"source": "a calculated one from the Open Quantum Materials Database", "space_group": "P-1", "cell": {"a": 5.255, "b": 6.466, "c": 6.803, "alpha": 85.84, "beta": 72.43, "gamma": 88.28}, "sites": [["Cr", "2i", 0.1644, 0.2313, 0.2192], ["Sb", "2i", 0.3879, 0.7559, 0.2586], ["O", "2i", 0.1395, 0.966, 0.1984], ["O", "2i", 0.4616, 0.2937, 0.0448], ["F", "2i", 0.0391, 0.7008, 0.936], ["F", "2i", 0.1173, 0.5469, 0.2828], ["F", "2i", 0.2276, 0.7847, 0.5514], ["F", "2i", 0.2431, 0.2106, 0.4516], ["F", "2i", 0.3551, 0.0387, 0.7714], ["F", "2i", 0.3859, 0.4584, 0.696]]}}, "notes_on_the_results": {"notes": ["DFT reaches this structure both by itself and after a learned potential has taken the relaxation's first steps. No distortion of lower symmetry was looked for, except any that an order of spins or orbitals brings, so the crystal may be unstable against one.", "Through its 2 O and 4 F, Cr shares corners with 4 Sb. Through its 2 O and 4 F, Sb shares corners with 4 Cr.", "The strongest bonds, judged by their lengths, form layers, and the shortest contact between those is F–F at 2.73 Å.", "The formation energy is relative to Cr's fitted energy, rhombohedral Sb, O₂'s fitted energy and F₂'s fitted energy.", "Occupations of the d shells' natural orbitals, out of 1 for each spin, with U = 1 eV on Cr: Cr, majority 0.95, 0.43, 0.42, 0.38, 0.34 and minority 0.37, 0.35, 0.32, 0.30, 0.23.", "The electrons with a U may settle in several states, and this is the lowest that a search found in this cell."]}, "run_times": {"relaxation_and_ground_state": ["The learned potential PET-OMat, first guess at the structure, which DFT may not use (20 atoms): 17 s on 4 vCPUs (AMD EPYC).", "r²SCAN+U+rVV10 single point, 35 runs: from 6 s (20 atoms, 72 k-points, light settings) to 34 s (40 atoms, 80 k-points, spin-polarised, light settings) on 16 vCPUs (AMD EPYC), summing to 11 min.", "r²SCAN+U+rVV10 search for the lowest filling of the orbitals, 2 runs (20 atoms, 12 k-points, spin-polarised, light settings): 2.2 to 6.4 min each on 4 vCPUs (AMD EPYC).", "r²SCAN+U+rVV10 search for the lowest filling of the orbitals (40 atoms, 8 k-points, spin-polarised, light settings): 21 s on 16 vCPUs (AMD EPYC).", "r²SCAN+U+rVV10 relaxation, 6 runs (spin-polarised): from 16 s (20 atoms, 36 k-points, 2 steps) to 74 s (40 atoms, 80 k-points, 4 steps) on 16 vCPUs (AMD EPYC), summing to 4.0 min.", "r²SCAN+U+rVV10 single point with band energies, 3 runs (40 atoms, spin-polarised): from 20 s (12 k-points, bands at 13 k-points) to 72 s (80 k-points, bands at 92 k-points) on 16 vCPUs (AMD EPYC), summing to 2.2 min.", "r²SCAN+U+rVV10+SOC single point with band energies (40 atoms, 12 k-points, bands at 13 k-points): 58 s on 16 vCPUs (AMD EPYC).", "Together these used 5.5 vCPU-hours."]}}